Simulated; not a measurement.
{"material": "amorphous Ga₂Sr₂O₅ on Si", "family": "amorphous insulators on silicon, germanium and other cubic channels", "design": {"channel": "Si", "host": "Ga", "guest": "Sr", "share": 0.5, "nitrogen": 0}, "what": "one periodic stack of amorphous Ga₂Sr₂O₅ and Si(001), with two interfaces", "formula": "Ga28Sr28O86Si88", "method": "A stack is periodic, with two abrupt interfaces on Si(001), and has no native oxide, interlayer, hydrogen or fixed charge. The insulator has just enough extra anions to take the electrons of the faces' cut bonds. The insulator was melted and quenched between the faces by the learned potential PET-MAD, with every mass set to 25 u, under restraints that keep the channel whole, its back bonds free of anions, the anions apart and the film unpolarised. Then r²SCAN relaxed it for up to about eight steps at one k-point, with the channel's inner planes held, and lined up the two sides by the potentials at their atoms. The insulator's edges are medians over 6 cells of the glass alone, which PET-MAD quenched and r²SCAN relaxed. They are from PBE0 with 1/ε∞ of exact exchange, in one snapshot of PET-MAD's zero-point and 300 K vibrations. The channel's edges are HSE06's at r²SCAN's lattice, with the valence edge raised as spin–orbit coupling raises r²SCAN's. The code is our DFT code, but for the channel's lattice and spin–orbit shift and the glass's ε∞, which are VASP's.", "check_against_measurements": {"summary": "This method failed its check, against internal photoemission from one group on 12 channels and photoemission from seven groups on silicon. Between channels, a change in the insulator's conduction edge over the channel's valence edge was 0.68 eV off (root mean square), where 0.5 was allowed and predicting no change gives 0.70. A change of insulator was 0.69 eV off for electrons, against 0.64, and 0.87 for holes, against 0.92. Without silica, both were about twice as far off as predicting no change. Against internal photoemission, the conduction edges of insulators other than silica lay 0.5 eV too low on silicon, on average, and 0.5 eV too high on germanium. Barriers for holes were 0.7 eV too high on average, and Al₂O₃'s and HfO₂'s on silicon 0.9 to 2.3 eV too high. Nine of the alloy channels weren't compared, SiGe among them. The channel's gap, which the barrier for electrons subtracts, is unchecked, as are the density, the permittivity and the bonds.", "properties": {}}, "caveats": ["The potential feels no long-range field, and it sets where the ions near the interface end up, and so the interface's dipole. Melting eight pairs again in r²SCAN moved their mean barriers by up to 0.7 eV, and the standard errors leave that out.", "A stack has a gap if r²SCAN gives it over 0.3 eV at its one k-point. The others are averaged in, and the mean is unsound if they are the majority.", "By our own rule, a cell is partly crystallised if its cations' strongest Bragg peak is over half a perfect crystal's. Glassy ones have 0.15 to 0.4 of it, and some lie between.", "The hybrid's gaps of these glasses can miss those of real films by about 2 eV either way. Silica's is 9.9 eV against a measured 8.9 (Afanas'ev and Stesmans, 2000)."], "this_stack": {"electron_barrier_ev": 0.516, "hole_barrier_ev": 3.628, "r2scan_gap_at_one_k_point_ev": 0.379}, "mean_of_all_stacks": {"electron_barrier_ev": 0.602, "hole_barrier_ev": 3.541, "percent_with_a_gap": 90.0}, "partly_crystallised": false, "strongest_bragg_peak_of_the_cations": 0.145, "mean_atom_of_the_channel_faces": {"bonds_to_insulator_anions": 2.062, "bonds_to_insulator_cations": 0.062, "bonds_along_the_face": 0.0, "share_with_under_four_bonds": 0.0}, "largest_force_left_ev_angstrom": 0.133, "quench_ps": 13.8, "structure_from_learned_potential": {"lattice_angstrom": [[10.88, 0.0, 0.0], [0.0, 10.88, 0.0], [0.0, 0.0, 34.901]], "sites_fractional": [["Si", 0.9808, 0.9795, 0.3904], ["Si", 0.2793, 0.2639, 0.3921], ["Si", 0.9959, 0.4853, 0.4041], ["Si", 0.2824, 0.7597, 0.3922], ["Si", 0.4775, 0.9792, 0.3892], ["Si", 0.7932, 0.2692, 0.3922], ["Si", 0.4989, 0.4625, 0.3945], ["Si", 0.7683, 0.764, 0.3897], ["Si", 0.1289, 0.3796, 0.3547], ["Si", 0.3746, 0.1229, 0.3501], ["Si", 0.1305, 0.8685, 0.3549], ["Si", 0.3896, 0.6162, 0.3536], ["Si", 0.6381, 0.3669, 0.3527], ["Si", 0.8883, 0.1278, 0.3497], ["Si", 0.6258, 0.8745, 0.3508], ["Si", 0.8792, 0.614, 0.3534], ["Si", 0.0089, 0.2568, 0.312], ["Si", 0.2467, 0.9977, 0.3127], ["Si", 0.0008, 0.7459, 0.3141], ["Si", 0.2518, 0.5022, 0.3137], ["Si", 0.5051, 0.2478, 0.3126], ["Si", 0.751, 0.0044, 0.3124], ["Si", 0.5016, 0.7484, 0.3122], ["Si", 0.7504, 0.5008, 0.3125], ["Si", 0.125, 0.125, 0.2728], ["Si", 0.375, 0.375, 0.2728], ["Si", 0.125, 0.625, 0.2728], ["Si", 0.375, 0.875, 0.2728], ["Si", 0.625, 0.125, 0.2728], ["Si", 0.875, 0.375, 0.2728], ["Si", 0.625, 0.625, 0.2728], ["Si", 0.875, 0.875, 0.2728], ["Si", 0.0, 0.0, 0.2338], ["Si", 0.25, 0.25, 0.2338], ["Si", 0.0, 0.5, 0.2338], ["Si", 0.25, 0.75, 0.2338], ["Si", 0.5, 0.0, 0.2338], ["Si", 0.75, 0.25, 0.2338], ["Si", 0.5, 0.5, 0.2338], ["Si", 0.75, 0.75, 0.2338], ["Si", 0.125, 0.375, 0.1948], ["Si", 0.375, 0.125, 0.1948], ["Si", 0.125, 0.875, 0.1948], ["Si", 0.375, 0.625, 0.1948], ["Si", 0.625, 0.375, 0.1948], ["Si", 0.875, 0.125, 0.1948], ["Si", 0.625, 0.875, 0.1948], ["Si", 0.875, 0.625, 0.1948], ["Si", 0.0, 0.25, 0.1559], ["Si", 0.25, 0.0, 0.1559], ["Si", 0.0, 0.75, 0.1559], ["Si", 0.25, 0.5, 0.1559], ["Si", 0.5, 0.25, 0.1559], ["Si", 0.75, 0.0, 0.1559], ["Si", 0.5, 0.75, 0.1559], ["Si", 0.75, 0.5, 0.1559], ["Si", 0.125, 0.125, 0.1169], ["Si", 0.375, 0.375, 0.1169], ["Si", 0.125, 0.625, 0.1169], ["Si", 0.375, 0.875, 0.1169], ["Si", 0.625, 0.125, 0.1169], ["Si", 0.875, 0.375, 0.1169], ["Si", 0.625, 0.625, 0.1169], ["Si", 0.875, 0.875, 0.1169], ["Si", 0.9955, 0.0067, 0.078], ["Si", 0.2449, 0.2534, 0.0774], ["Si", 0.0035, 0.4988, 0.0769], ["Si", 0.2469, 0.7508, 0.0778], ["Si", 0.4993, 0.0039, 0.0783], ["Si", 0.7454, 0.2517, 0.0768], ["Si", 0.502, 0.5, 0.0768], ["Si", 0.7521, 0.7469, 0.0787], ["Si", 0.1216, 0.3724, 0.0352], ["Si", 0.3713, 0.1297, 0.0397], ["Si", 0.1199, 0.8812, 0.0404], ["Si", 0.3729, 0.6243, 0.0391], ["Si", 0.6258, 0.3769, 0.0353], ["Si", 0.868, 0.1267, 0.0376], ["Si", 0.6284, 0.8756, 0.0421], ["Si", 0.8793, 0.6268, 0.039], ["Si", 0.9722, 0.2636, 0.9961], ["Si", 0.2666, 0.9815, 0.0022], ["Si", 0.9792, 0.7786, 0.0011], ["Si", 0.2676, 0.4858, 0.9981], ["Si", 0.4713, 0.2714, 0.9988], ["Si", 0.7597, 0.9796, 0.9993], ["Si", 0.4852, 0.7721, 0.004], ["Si", 0.7759, 0.4879, 0.9983], ["O", 0.7534, 0.2005, 0.4306], ["Ga", 0.3608, 0.5145, 0.5414], ["Sr", 0.2749, 0.5797, 0.6439], ["Ga", 0.3546, 0.1448, 0.8522], ["O", 0.0871, 0.4563, 0.634], ["O", 0.4017, 0.4024, 0.8908], ["O", 0.3019, 0.9937, 0.8368], ["O", 0.3847, 0.7394, 0.7302], ["Ga", 0.6041, 0.0426, 0.7647], ["Ga", 0.259, 0.2724, 0.5839], ["O", 0.3887, 0.8633, 0.4055], ["O", 0.6793, 0.1065, 0.6696], ["O", 0.0189, 0.9196, 0.8204], ["O", 0.8871, 0.2278, 0.5172], ["Sr", 0.4101, 0.6138, 0.9168], ["Ga", 0.1651, 0.3325, 0.6603], ["O", 0.6609, 0.7157, 0.5954], ["O", 0.0985, 0.0464, 0.525], ["O", 0.3784, 0.386, 0.9909], ["Sr", 0.9976, 0.4901, 0.5623], ["O", 0.5772, 0.2519, 0.5766], ["O", 0.4942, 0.2111, 0.9569], ["Sr", 0.4743, 0.9909, 0.9387], ["O", 0.7685, 0.9339, 0.8662], ["Sr", 0.5046, 0.8059, 0.553], ["O", 0.2871, 0.8549, 0.54], ["Ga", 0.3719, 0.8505, 0.8555], ["O", 0.3312, 0.281, 0.8189], ["O", 0.74, 0.5582, 0.9591], ["Ga", 0.5059, 0.2838, 0.9082], ["O", 0.8091, 0.5196, 0.5233], ["O", 0.8761, 0.4495, 0.8929], ["Ga", 0.7225, 0.4924, 0.9081], ["O", 0.6819, 0.83, 0.675], ["Sr", 0.263, 0.2041, 0.7327], ["O", 0.4384, 0.7363, 0.641], ["Ga", 0.0538, 0.7952, 0.6922], ["O", 0.2385, 0.5594, 0.7778], ["O", 0.5665, 0.9005, 0.4947], ["O", 0.5235, 0.8791, 0.878], ["O", 0.9165, 0.2214, 0.8392], ["Sr", 0.5408, 0.3257, 0.7934], ["O", 0.9062, 0.3655, 0.6901], ["O", 0.886, 0.3798, 0.4129], ["O", 0.2368, 0.1916, 0.4288], ["O", 0.1656, 0.0335, 0.7592], ["Ga", 0.5028, 0.0458, 0.4791], ["Sr", 0.505, 0.7067, 0.4554], ["O", 0.8522, 0.5286, 0.6148], ["O", 0.9994, 0.1975, 0.9568], ["O", 0.1032, 0.444, 0.4389], ["Sr", 0.3573, 0.9296, 0.7682], ["O", 0.5277, 0.5468, 0.781], ["O", 0.6618, 0.3351, 0.9079], ["O", 0.7156, 0.7465, 0.4331], ["O", 0.9733, 0.9185, 0.6667], ["Ga", 0.2592, 0.3662, 0.863], ["Sr", 0.6082, 0.7027, 0.8252], ["Ga", 0.1735, 0.7323, 0.5442], ["O", 0.562, 0.9208, 0.8018], ["O", 0.9583, 0.6543, 0.6797], ["O", 0.6712, 0.1286, 0.8108], ["O", 0.5048, 0.1367, 0.8774], ["Ga", 0.9228, 0.3705, 0.7422], ["Sr", 0.7294, 0.3579, 0.4798], ["O", 0.3859, 0.3665, 0.4024], ["Sr", 0.8575, 0.7656, 0.6256], ["Ga", 0.621, 0.994, 0.8465], ["Ga", 0.0001, 0.1743, 0.5505], ["Ga", 0.2609, 0.0213, 0.5392], ["Ga", 0.1285, 0.6062, 0.4549], ["O", 0.9796, 0.6227, 0.4277], ["O", 0.5294, 0.7525, 0.9605], ["O", 0.1029, 0.2942, 0.5666], ["Ga", 0.829, 0.1747, 0.7971], ["O", 0.823, 0.7177, 0.8083], ["O", 0.0442, 0.7984, 0.5724], ["O", 0.4409, 0.9698, 0.6863], ["O", 0.6309, 0.6144, 0.8879], ["O", 0.7952, 0.3277, 0.7735], ["O", 0.2673, 0.7703, 0.888], ["Ga", 0.9406, 0.4972, 0.6579], ["O", 0.2445, 0.0092, 0.958], ["O", 0.4626, 0.1416, 0.7605], ["O", 0.2885, 0.1036, 0.5856], ["O", 0.0775, 0.314, 0.7632], ["O", 0.4879, 0.594, 0.5234], ["O", 0.3119, 0.3351, 0.6295], ["Ga", 0.3747, 0.8141, 0.6837], ["Ga", 0.0199, 0.9551, 0.7678], ["Ga", 0.3893, 0.6302, 0.7703], ["O", 0.8761, 0.3799, 0.9869], ["O", 0.6953, 0.008, 0.959], ["O", 0.8463, 0.9037, 0.5164], ["Ga", 0.6238, 0.977, 0.6987], ["O", 0.3776, 0.1044, 0.5114], ["O", 0.2075, 0.795, 0.6691], ["Sr", 0.8311, 0.6916, 0.7408], ["O", 0.561, 0.5027, 0.4342], ["Sr", 0.4966, 0.1367, 0.6338], ["O", 0.5728, 0.9571, 0.5997], ["O", 0.9418, 0.0514, 0.5837], ["Sr", 0.9343, 0.4467, 0.8279], ["O", 0.0951, 0.6484, 0.5047], ["O", 0.2324, 0.543, 0.9579], ["O", 0.9775, 0.5283, 0.7561], ["O", 0.8979, 0.0745, 0.7597], ["O", 0.9918, 0.0325, 0.4329], ["O", 0.131, 0.1747, 0.6709], ["O", 0.2437, 0.5941, 0.5691], ["O", 0.2562, 0.6951, 0.4346], ["Sr", 0.1096, 0.9004, 0.9146], ["Sr", 0.6742, 0.5073, 0.5768], ["Sr", 0.1449, 0.6942, 0.8276], ["O", 0.3827, 0.883, 0.0007], ["Sr", 0.1425, 0.9907, 0.6308], ["O", 0.9674, 0.7505, 0.8812], ["Ga", 0.1409, 0.471, 0.7475], ["O", 0.3666, 0.7442, 0.8133], ["O", 0.864, 0.8721, 0.9887], ["O", 0.2191, 0.2056, 0.8795], ["Ga", 0.9783, 0.9302, 0.5455], ["Sr", 0.8925, 0.1222, 0.687], ["O", 0.0415, 0.7438, 0.9616], ["O", 0.5343, 0.0404, 0.4277], ["Sr", 0.8502, 0.2195, 0.9057], ["O", 0.3532, 0.3475, 0.5433], ["Ga", 0.5864, 0.8173, 0.6312], ["Ga", 0.4811, 0.2283, 0.5352], ["Sr", 0.8592, 0.6935, 0.4866], ["Sr", 0.7201, 0.0752, 0.5582], ["Sr", 0.7684, 0.9923, 0.4541], ["Ga", 0.8869, 0.8316, 0.8419], ["O", 0.0211, 0.8062, 0.7435], ["O", 0.2229, 0.4258, 0.7028], ["O", 0.1425, 0.4846, 0.8592], ["O", 0.8675, 0.8784, 0.3964], ["Sr", 0.1109, 0.1461, 0.8192], ["Sr", 0.0532, 0.2204, 0.4599], ["Sr", 0.7304, 0.7879, 0.9241], ["Sr", 0.0432, 0.5652, 0.9203], ["O", 0.5973, 0.1783, 0.4992]]}, "structure_after_r2scan": {"lattice_angstrom": [[10.88, 0.0, 0.0], [0.0, 10.88, 0.0], [0.0, 0.0, 34.901]], "sites_fractional": [["Si", 0.9763, 0.9832, 0.3919], ["Si", 0.2802, 0.2601, 0.39], ["Si", 0.0078, 0.4581, 0.4059], ["Si", 0.277, 0.7585, 0.39], ["Si", 0.4741, 0.9768, 0.3878], ["Si", 0.7859, 0.2656, 0.3899], ["Si", 0.4953, 0.4618, 0.3933], ["Si", 0.7634, 0.7721, 0.3902], ["Si", 0.1267, 0.3768, 0.3531], ["Si", 0.3753, 0.1211, 0.348], ["Si", 0.126, 0.8724, 0.3557], ["Si", 0.3881, 0.6164, 0.3533], ["Si", 0.6343, 0.3667, 0.352], ["Si", 0.8841, 0.1242, 0.3497], ["Si", 0.6243, 0.8765, 0.3493], ["Si", 0.8631, 0.6347, 0.3485], ["Si", 0.005, 0.2531, 0.312], ["Si", 0.2448, 0.9962, 0.3123], ["Si", 0.0034, 0.7504, 0.3134], ["Si", 0.2516, 0.5024, 0.3136], ["Si", 0.5047, 0.2482, 0.3117], ["Si", 0.751, 0.0038, 0.3117], ["Si", 0.5006, 0.7469, 0.3119], ["Si", 0.7483, 0.4975, 0.3122], ["Si", 0.125, 0.125, 0.2728], ["Si", 0.375, 0.375, 0.2728], ["Si", 0.125, 0.625, 0.2728], ["Si", 0.375, 0.875, 0.2728], ["Si", 0.625, 0.125, 0.2728], ["Si", 0.875, 0.375, 0.2728], ["Si", 0.625, 0.625, 0.2728], ["Si", 0.875, 0.875, 0.2728], ["Si", 0.0, 0.0, 0.2338], ["Si", 0.25, 0.25, 0.2338], ["Si", 0.0, 0.5, 0.2338], ["Si", 0.25, 0.75, 0.2338], ["Si", 0.5, 0.0, 0.2338], ["Si", 0.75, 0.25, 0.2338], ["Si", 0.5, 0.5, 0.2338], ["Si", 0.75, 0.75, 0.2338], ["Si", 0.125, 0.375, 0.1948], ["Si", 0.375, 0.125, 0.1948], ["Si", 0.125, 0.875, 0.1948], ["Si", 0.375, 0.625, 0.1948], ["Si", 0.625, 0.375, 0.1948], ["Si", 0.875, 0.125, 0.1948], ["Si", 0.625, 0.875, 0.1948], ["Si", 0.875, 0.625, 0.1948], ["Si", 0.0, 0.25, 0.1559], ["Si", 0.25, 0.0, 0.1559], ["Si", 0.0, 0.75, 0.1559], ["Si", 0.25, 0.5, 0.1559], ["Si", 0.5, 0.25, 0.1559], ["Si", 0.75, 0.0, 0.1559], ["Si", 0.5, 0.75, 0.1559], ["Si", 0.75, 0.5, 0.1559], ["Si", 0.125, 0.125, 0.1169], ["Si", 0.375, 0.375, 0.1169], ["Si", 0.125, 0.625, 0.1169], ["Si", 0.375, 0.875, 0.1169], ["Si", 0.625, 0.125, 0.1169], ["Si", 0.875, 0.375, 0.1169], ["Si", 0.625, 0.625, 0.1169], ["Si", 0.875, 0.875, 0.1169], ["Si", 0.9966, 0.0049, 0.0774], ["Si", 0.2447, 0.2528, 0.0779], ["Si", 0.0029, 0.4985, 0.0773], ["Si", 0.2479, 0.7508, 0.0777], ["Si", 0.4986, 0.0039, 0.0783], ["Si", 0.7469, 0.25, 0.077], ["Si", 0.5025, 0.4994, 0.0771], ["Si", 0.7505, 0.7491, 0.0789], ["Si", 0.1217, 0.3719, 0.0361], ["Si", 0.3681, 0.1281, 0.0398], ["Si", 0.1202, 0.8782, 0.0393], ["Si", 0.3748, 0.6246, 0.0394], ["Si", 0.6253, 0.3746, 0.0359], ["Si", 0.8692, 0.1263, 0.037], ["Si", 0.6286, 0.8781, 0.0415], ["Si", 0.8762, 0.6257, 0.0401], ["Si", 0.974, 0.265, 0.9966], ["Si", 0.267, 0.9804, 0.0012], ["Si", 0.9757, 0.773, 0.0016], ["Si", 0.2676, 0.4851, 0.0001], ["Si", 0.4686, 0.2712, 0.0004], ["Si", 0.7615, 0.9801, 0.9984], ["Si", 0.4866, 0.7729, 0.0041], ["Si", 0.7752, 0.4856, 0.9998], ["O", 0.7346, 0.206, 0.4284], ["Ga", 0.3298, 0.4995, 0.5384], ["Sr", 0.2428, 0.5691, 0.6434], ["Ga", 0.3424, 0.134, 0.8545], ["O", 0.0543, 0.4403, 0.6316], ["O", 0.3846, 0.3972, 0.8925], ["O", 0.2987, 0.9828, 0.8356], ["O", 0.3754, 0.7291, 0.7287], ["Ga", 0.5956, 0.0271, 0.7604], ["Ga", 0.2186, 0.263, 0.5794], ["O", 0.383, 0.8623, 0.4037], ["O", 0.6518, 0.0974, 0.6617], ["O", 0.0102, 0.8958, 0.8173], ["O", 0.8435, 0.1902, 0.514], ["Sr", 0.4077, 0.6044, 0.9215], ["Ga", 0.1376, 0.32, 0.6584], ["O", 0.6251, 0.7045, 0.5925], ["O", 0.0683, 0.028, 0.5234], ["O", 0.3798, 0.3878, 0.9896], ["Sr", 0.9683, 0.4848, 0.5638], ["O", 0.539, 0.2433, 0.5736], ["O", 0.4917, 0.2063, 0.9591], ["Sr", 0.4795, 0.9891, 0.9376], ["O", 0.7694, 0.8979, 0.8622], ["Sr", 0.4746, 0.7901, 0.5487], ["O", 0.2586, 0.8424, 0.5397], ["Ga", 0.3697, 0.841, 0.855], ["O", 0.3223, 0.2688, 0.8197], ["O", 0.7363, 0.5543, 0.9601], ["Ga", 0.4916, 0.2807, 0.9105], ["O", 0.7869, 0.5078, 0.522], ["O", 0.8658, 0.4388, 0.8938], ["Ga", 0.7142, 0.4834, 0.9103], ["O", 0.6484, 0.8259, 0.669], ["Sr", 0.2473, 0.1809, 0.7291], ["O", 0.402, 0.727, 0.6386], ["Ga", 0.0189, 0.7814, 0.69], ["O", 0.2321, 0.5473, 0.7753], ["O", 0.5366, 0.8919, 0.4926], ["O", 0.524, 0.878, 0.8732], ["O", 0.9049, 0.2077, 0.8395], ["Sr", 0.5266, 0.3083, 0.7933], ["O", 0.8866, 0.3469, 0.6898], ["O", 0.8831, 0.3739, 0.408], ["O", 0.2412, 0.1854, 0.4267], ["O", 0.1528, 0.0113, 0.7567], ["Ga", 0.4766, 0.0368, 0.4761], ["Sr", 0.4943, 0.7008, 0.4526], ["O", 0.8169, 0.5124, 0.6147], ["O", 0.0001, 0.2029, 0.9563], ["O", 0.0999, 0.4305, 0.4439], ["Sr", 0.3478, 0.915, 0.7688], ["O", 0.5217, 0.5319, 0.7785], ["O", 0.6492, 0.3295, 0.9086], ["O", 0.7049, 0.7376, 0.4312], ["O", 0.9448, 0.9042, 0.6621], ["Ga", 0.2472, 0.3526, 0.8638], ["Sr", 0.602, 0.6769, 0.8266], ["Ga", 0.146, 0.7201, 0.5422], ["O", 0.5752, 0.8889, 0.7934], ["O", 0.9259, 0.6389, 0.6779], ["O", 0.6609, 0.1056, 0.8084], ["O", 0.485, 0.1379, 0.881], ["Ga", 0.9146, 0.3509, 0.742], ["Sr", 0.6978, 0.3503, 0.4783], ["O", 0.3792, 0.3685, 0.4006], ["Sr", 0.8196, 0.7512, 0.6257], ["Ga", 0.6316, 0.9591, 0.839], ["Ga", 0.9622, 0.1557, 0.5477], ["Ga", 0.2324, 0.0072, 0.5374], ["Ga", 0.1208, 0.6032, 0.4518], ["O", 0.9812, 0.6035, 0.4193], ["O", 0.5311, 0.7534, 0.9602], ["O", 0.0675, 0.2824, 0.5566], ["Ga", 0.8184, 0.1635, 0.7975], ["O", 0.8219, 0.672, 0.8113], ["O", 0.0153, 0.778, 0.571], ["O", 0.4098, 0.9623, 0.6827], ["O", 0.6235, 0.607, 0.8901], ["O", 0.7843, 0.3149, 0.7734], ["O", 0.2735, 0.7597, 0.8888], ["Ga", 0.9095, 0.4803, 0.6573], ["O", 0.245, 0.004, 0.9565], ["O", 0.4523, 0.1232, 0.7585], ["O", 0.2533, 0.0958, 0.5823], ["O", 0.0715, 0.2945, 0.7602], ["O", 0.4592, 0.5754, 0.521], ["O", 0.2764, 0.3282, 0.6235], ["Ga", 0.3466, 0.8038, 0.6831], ["Ga", 0.0035, 0.94, 0.7661], ["Ga", 0.3835, 0.6187, 0.769], ["O", 0.8795, 0.3833, 0.9868], ["O", 0.7038, 0.0075, 0.9565], ["O", 0.8212, 0.8828, 0.5154], ["Ga", 0.5966, 0.9726, 0.6928], ["O", 0.3427, 0.0918, 0.5072], ["O", 0.1778, 0.7806, 0.6701], ["Sr", 0.8106, 0.6592, 0.7436], ["O", 0.5557, 0.4963, 0.434], ["Sr", 0.4583, 0.1276, 0.6304], ["O", 0.5271, 0.9463, 0.5952], ["O", 0.9123, 0.036, 0.5825], ["Sr", 0.9196, 0.4435, 0.8293], ["O", 0.0732, 0.6494, 0.4998], ["O", 0.2265, 0.5427, 0.96], ["O", 0.9704, 0.5095, 0.7537], ["O", 0.8871, 0.0669, 0.759], ["O", 0.9891, 0.0448, 0.4335], ["O", 0.1078, 0.1605, 0.6676], ["O", 0.2112, 0.5777, 0.5655], ["O", 0.2487, 0.6922, 0.4324], ["Sr", 0.1093, 0.8833, 0.9168], ["Sr", 0.6431, 0.4953, 0.5748], ["Sr", 0.1506, 0.6725, 0.8314], ["O", 0.3836, 0.8826, 0.9997], ["Sr", 0.121, 0.9741, 0.6306], ["O", 0.9804, 0.7271, 0.8794], ["Ga", 0.1332, 0.4544, 0.7466], ["O", 0.3662, 0.7316, 0.8126], ["O", 0.8638, 0.8698, 0.9888], ["O", 0.2001, 0.192, 0.8783], ["Ga", 0.9492, 0.9124, 0.5455], ["Sr", 0.8646, 0.1075, 0.685], ["O", 0.0269, 0.7314, 0.9607], ["O", 0.528, 0.0382, 0.4264], ["Sr", 0.8421, 0.2126, 0.9082], ["O", 0.3144, 0.3332, 0.5374], ["Ga", 0.5475, 0.8083, 0.6272], ["Ga", 0.4452, 0.2171, 0.532], ["Sr", 0.8429, 0.6793, 0.4838], ["Sr", 0.6845, 0.0645, 0.5594], ["Sr", 0.7668, 0.0114, 0.4583], ["Ga", 0.8904, 0.7971, 0.8407], ["O", 0.9771, 0.7986, 0.7398], ["O", 0.2041, 0.4123, 0.6991], ["O", 0.1297, 0.469, 0.8593], ["O", 0.8662, 0.8789, 0.4014], ["Sr", 0.0991, 0.129, 0.8187], ["Sr", 0.0826, 0.2047, 0.4679], ["Sr", 0.7328, 0.7755, 0.9265], ["Sr", 0.0356, 0.5429, 0.9237], ["O", 0.5647, 0.1701, 0.4973]]}, "definitions": "The barrier for holes is the channel's valence edge less the insulator's, and that for electrons is the insulator's conduction edge less the channel's. By our own rule, the glass's valence edge passes over one filled level for every 20 anions, which in oxides usually puts it 0.2 to 0.7 eV under the highest, and with nitrogen can put it further. Its conduction edge passes over up to as many empty levels that are spread over fewer than ten atoms.", "run_times": ["r²SCAN and HSE06 on the channel's crystal in our DFT code (8 atoms): 26 s on 16 vCPUs (Intel Xeon).", "melt, quench and vibrations of the glass with PET-MAD, 6 runs (108 atoms): 1,003 to 1,596 s each on 4 vCPUs (AMD EPYC, Intel Xeon).", "r²SCAN relaxation of the glass in our DFT code, 6 runs (108 atoms): 214 to 1,415 s each on 16 vCPUs (Intel Xeon).", "levels of the glass in our DFT code, once with HSE06 and twice with dielectric-dependent PBE0, 6 runs (108 atoms): 373 to 773 s each on 16 vCPUs (AMD EPYC, Intel Xeon).", "melt and quench of the insulator on the channel with PET-MAD, 10 runs (230 atoms): 695 to 1,423 s each on 16 vCPUs (AMD EPYC, Intel Xeon).", "r²SCAN relaxation of the stack in our DFT code, 10 runs (230 atoms): 183 to 708 s each on 16 vCPUs (AMD EPYC, Intel Xeon)."]}